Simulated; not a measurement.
{"formula": "Be", "space_group": "P6_3/mmc", "property": "the optical frequencies, with the atoms that move in each", "method": {"name": "lattice dynamics at Γ, starting from the crystal as relaxed in optB88-vdW", "program": "VASP 6.6.1", "run_in": "optB88-vdW", "as_run": ["VASP calculated the vibrations at Γ from displacements in optB88-vdW, for the relaxed crystal."], "in_general": "The harmonic frequencies at the zone centre of the primitive cell are calculated in the ground state's own method and magnetic order, for a metal or an insulator. They leave out the longitudinal shift, anharmonicity and the rest of the zone, so they can't show that a crystal is stable. Against 15 or more crystals' measurements, r²SCAN's and HSE06's highest frequency was typically 2 or 3% off, more if soft. Our DFT code gives the force constants, or VASP the forces on displaced atoms, from which our own scripts take them. The scripts impose the crystal's symmetry and the acoustic sum rule, and find the modes."}, "notes": ["VASP calculated the vibrations at Γ from displacements in optB88-vdW, for the relaxed crystal."], "values": {"lowest_optical_vibration_at_Γ_in_cm⁻¹": 470, "highest_vibration_at_Γ_without_the_longitudinal_shift_in_cm⁻¹": 680}, "structure": {"cell": {"a": 2.262, "c": 3.544}, "sites": [["Be", "2c", "1/3", "2/3", 0.25]], "relaxed_in": "optB88-vdW", "starting_structure": "a measured one from the Crystallography Open Database"}, "notes_on_the_results": {"notes": ["Optical vibrations at Γ in cm⁻¹: 470 (×2), 680.", "The root mean square of all the frequencies at Γ, with the three acoustic ones as zero, is 388 cm⁻¹."]}, "run_times": {"this_calculation": ["VASP, optB88-vdW forces in one displaced cell for Γ phonons, 2 runs (2 atoms, 15,979 k-points): 27 to 45 s each on 16 vCPUs."]}}